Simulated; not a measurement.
{"material": "amorphous Hf₀.₉Zr₀.₁O₂ on 4H-SiC", "family": "amorphous insulators on GaN and silicon carbide", "design": {"channel": "4H-SiC", "host": "Hf", "guest": "Zr", "share": 0.1, "nitrogen": 0}, "what": "one cell of amorphous Hf₀.₉Zr₀.₁O₂", "formula": "Hf30Zr3O66", "method": "Quenched from the melt with the learned potential PET-MAD, which also gave the vibrations, and relaxed with its cell in r²SCAN (our DFT code). The gap with vibrations is from one snapshot, so its difference from the gap at rest is noisy. A gap is at Γ. It passes over one filled level for every 20 anions, and up to as many empty ones that are spread over fewer than ten atoms. The optical permittivity is from r²SCAN in VASP.", "check_against_measurements": {"summary": "Barriers for holes were compared with 18 photoemission values from three groups, mostly of simple oxides on GaN. A change of insulator within one group's values was 0.63 eV off, against 1.03 eV for predicting no change, but among the metal oxides alone it was hardly better than predicting no change. Barriers for electrons failed the same check (1.6 eV off, no better than no change), and oxynitrides, the interface's own dipole and the other properties are unchecked.", "properties": {"barrier for holes": {"bar": "missed, with an error in a change of 0.63 eV, where 0.5 was allowed and predicting no change gives 1.03", "least_change_taken_as_resolved": "0.65 eV"}}, "failed": {"barrier for electrons": "an error in a change of 1.63 eV, against a bar of 0.50 and 1.60 for predicting no change"}}, "known_limit": "Against 12 measured cases on GaN and SiC, ten of this method's conduction edges were within about 0.8 eV, as often high as low. MgO's was about 3 eV too low, and that of an oxide of Al and Ti 1.5 eV too high. So a change in the barrier for electrons between insulators was no better than predicting none.", "caveats": ["By our own rule, a cell is partly crystallised if its cations' strongest Bragg peak is over half a perfect crystal's. Glassy ones have 0.15 to 0.4 of it, and some lie between.", "The hybrid's gaps of these glasses can miss those of real films by about 2 eV either way. Silica's is 9.9 eV against a measured 8.9 (Afanas'ev and Stesmans, 2000), and MgO's barriers on GaN are 2.3 eV for holes and 0.1 for electrons, against a measured 1.2 and 2.8 (Supardan and colleagues, 2019)."], "quench_ps": 14.1, "partly_crystallised": false, "density_g_cm3": 8.722, "optical_permittivity_zz": 4.26, "gap_ev": {"r2scan": 4.559, "hse06": 5.656, "dielectric_dependent_pbe0": 6.276, "dielectric_dependent_pbe0_with_vibrations": 6.13}, "cations": {"Hf": {"anions_around": 6.4, "median_bond_angstrom": 2.102}, "Zr": {"anions_around": 6.0, "median_bond_angstrom": 2.092}}, "largest_force_left_ev_angstrom": 0.019, "structure_from_learned_potential": {"lattice_angstrom": [[10.855, 0.0, 0.0], [0.0, 10.855, 0.0], [0.0, 0.0, 10.855]], "sites_fractional": [["O", 0.7249, 0.1536, 0.1879], ["Hf", 0.2536, 0.4553, 0.6692], ["O", 0.0179, 0.4004, 0.1493], ["O", 0.668, 0.6705, 0.0995], ["Hf", 0.5599, 0.0447, 0.2005], ["Zr", 0.0544, 0.8607, 0.6991], ["O", 0.385, 0.3071, 0.7277], ["Hf", 0.5968, 0.6553, 0.2702], ["O", 0.0551, 0.7471, 0.8453], ["O", 0.9898, 0.0345, 0.6491], ["Hf", 0.4648, 0.3467, 0.3769], ["O", 0.4642, 0.9158, 0.2949], ["O", 0.4091, 0.076, 0.7776], ["O", 0.9053, 0.1508, 0.9629], ["O", 0.3828, 0.0511, 0.1164], ["Hf", 0.8036, 0.9858, 0.61], ["Hf", 0.1231, 0.4333, 0.9865], ["Hf", 0.7731, 0.4347, 0.5107], ["O", 0.8736, 0.9304, 0.4337], ["Hf", 0.5168, 0.1678, 0.6546], ["O", 0.6371, 0.3458, 0.4331], ["O", 0.2773, 0.6348, 0.5733], ["O", 0.3089, 0.2458, 0.3075], ["Hf", 0.8293, 0.0847, 0.3351], ["O", 0.4808, 0.339, 0.9861], ["O", 0.8616, 0.8419, 0.715], ["O", 0.159, 0.1889, 0.132], ["O", 0.3915, 0.4399, 0.517], ["O", 0.5182, 0.7657, 0.6687], ["O", 0.8429, 0.6083, 0.821], ["O", 0.7864, 0.0841, 0.7706], ["O", 0.9175, 0.6235, 0.0769], ["Hf", 0.8976, 0.5075, 0.2449], ["O", 0.6468, 0.0312, 0.3685], ["O", 0.4299, 0.7191, 0.1422], ["O", 0.2172, 0.9774, 0.3333], ["O", 0.9766, 0.6534, 0.3313], ["O", 0.9131, 0.3911, 0.3875], ["O", 0.8791, 0.3481, 0.6636], ["Zr", 0.6502, 0.2935, 0.0836], ["Hf", 0.3413, 0.2362, 0.0941], ["Hf", 0.2396, 0.1713, 0.7894], ["Hf", 0.1334, 0.318, 0.2752], ["O", 0.7007, 0.7954, 0.3233], ["O", 0.1458, 0.5156, 0.8159], ["O", 0.1254, 0.3047, 0.7031], ["Hf", 0.847, 0.7424, 0.4378], ["O", 0.6163, 0.0184, 0.6106], ["Hf", 0.3975, 0.8931, 0.7309], ["Hf", 0.2978, 0.8854, 0.207], ["O", 0.9169, 0.9073, 0.0081], ["O", 0.7051, 0.3964, 0.9167], ["O", 0.1715, 0.6104, 0.0582], ["O", 0.4676, 0.5034, 0.2651], ["O", 0.4005, 0.5401, 0.754], ["O", 0.6272, 0.9351, 0.0674], ["O", 0.1411, 0.0579, 0.8861], ["Hf", 0.2837, 0.0956, 0.4491], ["Hf", 0.7655, 0.9952, 0.9403], ["O", 0.5097, 0.2401, 0.2011], ["O", 0.2385, 0.2946, 0.9327], ["O", 0.4988, 0.7061, 0.4244], ["Hf", 0.7149, 0.7077, 0.7201], ["O", 0.6299, 0.5359, 0.6362], ["O", 0.2618, 0.4059, 0.1321], ["O", 0.1053, 0.2065, 0.4211], ["O", 0.71, 0.8092, 0.5566], ["Hf", 0.1393, 0.641, 0.4498], ["Zr", 0.5276, 0.4209, 0.8186], ["O", 0.0877, 0.5026, 0.5764], ["O", 0.398, 0.9598, 0.5348], ["O", 0.6778, 0.844, 0.8589], ["O", 0.4443, 0.1928, 0.4896], ["O", 0.2387, 0.7241, 0.3014], ["Hf", 0.9741, 0.5039, 0.7302], ["O", 0.6343, 0.2895, 0.7235], ["Hf", 0.0216, 0.202, 0.5811], ["O", 0.7528, 0.4417, 0.1412], ["Hf", 0.4635, 0.6099, 0.5784], ["O", 0.0331, 0.7673, 0.5379], ["O", 0.6714, 0.1645, 0.9533], ["O", 0.8484, 0.161, 0.5038], ["O", 0.1477, 0.8897, 0.0916], ["O", 0.8515, 0.6004, 0.5845], ["Hf", 0.5575, 0.8909, 0.4623], ["Hf", 0.3007, 0.581, 0.1978], ["Hf", 0.0405, 0.7541, 0.0189], ["Hf", 0.7655, 0.5612, 0.9848], ["O", 0.4039, 0.8343, 0.9032], ["Hf", 0.0431, 0.059, 0.0531], ["O", 0.7438, 0.5687, 0.3641], ["O", 0.963, 0.0739, 0.2195], ["O", 0.1877, 0.491, 0.3349], ["O", 0.9533, 0.3962, 0.893], ["O", 0.2323, 0.8588, 0.6962], ["Hf", 0.8117, 0.259, 0.838], ["O", 0.6054, 0.6148, 0.8797], ["Hf", 0.5496, 0.7747, 0.9844], ["O", 0.2043, 0.1129, 0.6112]]}, "structure_after_r2scan": {"lattice_angstrom": [[10.907, 0.022, -0.039], [0.022, 10.672, 0.165], [-0.039, 0.165, 10.935]], "sites_fractional": [["O", 0.7321, 0.1361, 0.1784], ["Hf", 0.2527, 0.4572, 0.6701], ["O", 0.0213, 0.403, 0.143], ["O", 0.6641, 0.6593, 0.0986], ["Hf", 0.5646, 0.0386, 0.2052], ["Zr", 0.0499, 0.8562, 0.6925], ["O", 0.3859, 0.3068, 0.7289], ["Hf", 0.5937, 0.6591, 0.2687], ["O", 0.0435, 0.764, 0.8561], ["O", 0.9882, 0.0327, 0.6437], ["Hf", 0.4616, 0.3437, 0.3778], ["O", 0.4616, 0.9201, 0.3056], ["O", 0.4051, 0.0687, 0.7811], ["O", 0.8978, 0.1542, 0.9689], ["O", 0.3897, 0.0506, 0.1171], ["Hf", 0.7996, 0.9912, 0.6072], ["Hf", 0.1268, 0.4376, 0.9822], ["Hf", 0.7752, 0.4293, 0.504], ["O", 0.8795, 0.9352, 0.4243], ["Hf", 0.5122, 0.1692, 0.6618], ["O", 0.633, 0.3457, 0.4355], ["O", 0.2757, 0.6315, 0.5653], ["O", 0.3094, 0.2415, 0.3039], ["Hf", 0.8353, 0.0949, 0.3362], ["O", 0.4884, 0.3422, 0.9868], ["O", 0.8592, 0.8384, 0.7067], ["O", 0.1721, 0.1843, 0.1197], ["O", 0.394, 0.4376, 0.5167], ["O", 0.5187, 0.7683, 0.6626], ["O", 0.842, 0.6051, 0.8159], ["O", 0.7934, 0.0778, 0.7727], ["O", 0.9148, 0.6268, 0.0747], ["Hf", 0.9009, 0.5057, 0.2406], ["O", 0.651, 0.0355, 0.3763], ["O", 0.4316, 0.7263, 0.1467], ["O", 0.2173, 0.9814, 0.3365], ["O", 0.9739, 0.6564, 0.3255], ["O", 0.9105, 0.3848, 0.3844], ["O", 0.8812, 0.3437, 0.6626], ["Zr", 0.6562, 0.2877, 0.079], ["Hf", 0.3516, 0.2412, 0.0941], ["Hf", 0.2401, 0.1706, 0.7951], ["Hf", 0.1238, 0.2926, 0.2628], ["O", 0.7012, 0.7993, 0.3145], ["O", 0.1434, 0.5244, 0.8096], ["O", 0.1259, 0.3045, 0.7081], ["Hf", 0.845, 0.743, 0.4315], ["O", 0.6131, 0.0194, 0.6185], ["Hf", 0.3904, 0.8859, 0.7301], ["Hf", 0.2984, 0.8906, 0.2115], ["O", 0.9128, 0.9144, 0.0337], ["O", 0.7099, 0.3943, 0.9143], ["O", 0.1711, 0.6154, 0.0563], ["O", 0.4635, 0.5042, 0.267], ["O", 0.3992, 0.543, 0.7518], ["O", 0.6224, 0.9296, 0.0677], ["O", 0.13, 0.0679, 0.8945], ["Hf", 0.2811, 0.0955, 0.4564], ["Hf", 0.7625, 0.993, 0.9473], ["O", 0.5193, 0.2369, 0.2031], ["O", 0.2461, 0.3014, 0.9289], ["O", 0.505, 0.7064, 0.4257], ["Hf", 0.7128, 0.7082, 0.7178], ["O", 0.6256, 0.5338, 0.6429], ["O", 0.2627, 0.4059, 0.128], ["O", 0.1158, 0.213, 0.433], ["O", 0.7117, 0.8131, 0.5498], ["Hf", 0.1358, 0.6345, 0.4427], ["Zr", 0.5328, 0.4257, 0.815], ["O", 0.0857, 0.4958, 0.5723], ["O", 0.392, 0.9548, 0.5402], ["O", 0.6835, 0.8399, 0.863], ["O", 0.4409, 0.1897, 0.4955], ["O", 0.238, 0.7242, 0.3009], ["Hf", 0.9734, 0.5024, 0.7258], ["O", 0.635, 0.2872, 0.7251], ["Hf", 0.0249, 0.206, 0.5847], ["O", 0.7615, 0.4324, 0.1368], ["Hf", 0.4624, 0.6077, 0.5761], ["O", 0.03, 0.7592, 0.5357], ["O", 0.6672, 0.1604, 0.947], ["O", 0.8465, 0.1662, 0.5036], ["O", 0.1455, 0.8987, 0.1001], ["O", 0.8461, 0.5959, 0.5787], ["Hf", 0.5536, 0.8939, 0.4701], ["Hf", 0.2957, 0.5781, 0.2001], ["Hf", 0.0402, 0.7606, 0.0272], ["Hf", 0.7676, 0.56, 0.9822], ["O", 0.4028, 0.8229, 0.9005], ["Hf", 0.0405, 0.0669, 0.0572], ["O", 0.7446, 0.5666, 0.3579], ["O", 0.9809, 0.1406, 0.233], ["O", 0.1791, 0.4862, 0.3276], ["O", 0.9581, 0.3944, 0.8887], ["O", 0.2266, 0.8428, 0.7024], ["Hf", 0.812, 0.2568, 0.8339], ["O", 0.6055, 0.6127, 0.8783], ["Hf", 0.549, 0.7715, 0.9855], ["O", 0.2039, 0.1081, 0.6213]]}, "run_times": ["r²SCAN and HSE06 on the channel's crystal in our DFT code (8 atoms): 8 s on 16 vCPUs (Intel Xeon).", "melt, quench and vibrations of the glass with PET-MAD, 6 runs (99 atoms): 1,699 to 2,197 s each on 4 vCPUs (AMD EPYC).", "r²SCAN relaxation of the glass in our DFT code, 6 runs (99 atoms): 256 to 1,039 s each on 16 vCPUs (AMD EPYC, Intel Xeon).", "levels of the glass in our DFT code, once with HSE06 and twice with dielectric-dependent PBE0, 6 runs (99 atoms): 452 to 1,726 s each on 16 vCPUs (AMD EPYC, Intel Xeon).", "melt and quench of the insulator on the channel with PET-MAD, 10 runs (273 atoms): 716 to 1,701 s each on 16 vCPUs (AMD EPYC, Intel Xeon).", "r²SCAN relaxation of the stack in our DFT code, 10 runs (369 atoms): 267 to 666 s each on 16 vCPUs (AMD EPYC, Intel Xeon)."]}